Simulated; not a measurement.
{"formula": "C11H14N2O", "space_group": "C2/c", "property": "spin–orbit splittings at the band edges", "method": {"name": "r²SCAN with spin–orbit coupling", "program": "dft", "known_error": "In our tests on 11 semiconductors with no atom heavier than tellurium, r²SCAN's split-off energies were typically 5% under the measured ones (in Carrier and Wei, arXiv:cond-mat/0403409), while its gaps are usually too narrow, and its spin splittings have had only one test against measurement (Sakano et al., arXiv:1205.3005)."}, "notes": ["The bands, and so the gap, were made self-consistent with spin–orbit coupling, with no atom moved.", "The crystal has an inversion, which with time reversal keeps every level twofold, so no band's spins are split.", "Coordinates of k are in the reciprocal axes of the conventional cell.", "The remaining notes are on the crystal's structure and ground state.", "In a crystal of molecules, the gap in r²SCAN+rVV10 was typically 35 to 45% narrower than by G₀W₀ in our tests."], "values": {"r²SCAN_gap_without_the_coupling_eV": 3.84, "r²SCAN_gap_with_the_coupling_eV": 3.84, "valence_top_at": "zone-boundary point k = (0.5, 0.5, 0)", "conduction_bottom_at": "zone-boundary point k = (1, 0, 0)", "valence_spin_splitting_meV": 0, "valence_spin_splitting_coefficient_α_eV_Å": 0, "conduction_spin_splitting_meV": 0, "conduction_spin_splitting_coefficient_α_eV_Å": 0}, "structure": {"cell": {"a": 17.804, "b": 7.452, "c": 7.99, "beta": 109.87}, "sites": [["C", "4e", 0, 0.095, 0.25], ["C", "8f", 0.0395, 0.3999, 0.3283], ["C", "8f", 0.0425, 0.2123, 0.4088], ["C", "8f", 0.1242, 0.1406, 0.5203], ["C", "8f", 0.1581, 0.2495, 0.6929], ["C", "8f", 0.2411, 0.2101, 0.7896], ["H", "8f", 0.0032, 0.2089, 0.4897], ["H", "8f", 0.0437, 0.5084, 0.4226], ["H", "8f", 0.0897, 0.4142, 0.2796], ["H", "8f", 0.12, -0.0011, 0.5513], ["H", "8f", 0.1234, 0.2261, 0.7807], ["H", "8f", 0.1551, 0.3932, 0.6628], ["H", "8f", 0.1645, 0.15, 0.4433], ["O", "4e", 0, 0.9317, 0.25], ["N", "8f", 0.1919, 0.3178, 0.1364]], "relaxed_in": "r²SCAN+rVV10", "starting_structure": "a measured one from the Crystallography Open Database"}, "ground_state": {"method": "r²SCAN+rVV10", "program": "dft", "energy_above_hull_meV_per_atom": 181, "magnetic_order": "none"}, "notes_on_the_results": {"notes": ["Without the coupling, neither edge is a threefold level that lies clear of the other bands, so no split-off energy is given.", "The remaining notes are on the crystal's structure and ground state.", "Its volume ends 8% smaller than in the measured structure from which it began. The calculation leaves out thermal and zero-point expansion."]}, "run_times": {"this_property": ["r²SCAN single point, 2 runs (56 atoms): 7 s (3×3×3 k-mesh) and 10 s (100 k-points) on 16 vCPUs (AMD EPYC).", "r²SCAN single point with band energies, 2 runs (56 atoms, 3×3×3 k-mesh): 17 s (bands at 28 k-points) and 18 s (bands at 64 k-points) on 16 vCPUs.", "r²SCAN+SOC single point with band energies (56 atoms, 3×3×3 k-mesh, with a search for the band edges over many further k-points): 18 s on 16 vCPUs (AMD EPYC).", "Together these used 19 vCPU-minutes."]}}